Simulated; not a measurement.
{"fragment": "TiBr4", "formula": "TiBr4", "covered_by": "CH3*, 12 in the cell, or 8.8 a nm²", "face": "C54-TiSi₂(111)", "about": "Part of a network of reactions for the thermal atomic layer deposition of TiSi2 on itself. The slab was cut from the crystal at rev-vdW-DF2's lattice (a = 4.805, b = 8.267, c = 8.541 Å), and is 6.9 Å thick, with its lowest 42% of atoms held and Si outermost. In rev-vdW-DF2 it had the lowest surface energy of 26 endings of 9 low-index faces that aren't polar, each in its smallest cell, at chemical potentials midway between those of the film's equilibria with its two neighbouring solids. In rev-vdW-DF2's tests of this slab with Cl, CO and an adatom, a finer k-mesh than the energies' moved an energy of adsorption by up to 0.01 eV (1.1%), a wider cell (where the site was the same) by 0.006 eV (0.5%), and more held layers by 0.04 eV (3.5%), where the percentages are of those energies' mean size. The film is taken to be this form of the crystal, though it may grow in another, or be amorphous.", "method": "Plane-wave PAW DFT in our DFT code. rev-vdW-DF2 made the structures and vibrations, from starts that learned potentials proposed, and r²SCAN+rVV10, optB88-vdW and RPBE are single points on those structures. optB88-vdW is close kin to rev-vdW-DF2, so their agreement shows little. RPBE has no dispersion, so it binds large fragments too weakly, to the slab and to each other. A star marks what is adsorbed. Energies are electronic, with no zero-point energy unless they say so. PET-MAD ran with D3 dispersion. The slab is Ti24Si48, with its lowest 30 atoms held, in a cell of 1.36 nm² by 27.5 Å, with a dipole correction. Its k-mesh is 2×2 shifted for structures and 3×3 for energies, which are extrapolated from a Gaussian smearing of 0.2 eV. Each energy had a search for lower electronic states. rev-vdW-DF2's also tested for a magnet, and the other methods have spin only where it found one. In a bond or a structure the slab's atoms are marked (s) and the layer's (l), and z is from the slab's highest atom under the layer alone. Atoms count as bonded within 1.22 times the sum of their covalent radii plus 0.1 Å, and hollows of different stacking aren't told apart. Wavenumbers are with the slab held still, so by the reduced mass the stretch of a bond to one of its atoms is too low, by up to about half where that atom is much the lighter. The layer is held still too, so the stretch of a heavy atom's bond to one of its light atoms can be several times too low. The layer's copies are spectators, and whatever the equation names is added to them. Every structure has that same count, which stay whole on the slab but are arranged anew, and its energy is taken against the layer alone, as its own search arranged it, which needn't be the lowest way. What is added can squeeze the spectators into the rest of a small cell, which can cost more than on a wide face at this coverage. Only a metal atom that is added, bare or in a complex, may bond to spectators, and not if one of its ligands is their like. Any other bond to one counts as another species, and so as another step. Whether such a layer would form, or last at a process's temperature, isn't tested here.", "the_layer_alone_in_rev-vdW-DF2": {"copies_by_their_bonds": {"C to 1 Si": 8, "C to 1 Si and 1 Ti; H to 1 Ti": 4}, "it_rebuilds_the_face": "It moves atoms of the slab by up to about 1.4 Å."}, "known_errors": ["Against 9 binding energies of H, O and small molecules on Ru, Rh and Ir, derived from measurements, the mean absolute error was 0.33 eV (29% of the mean size) in rev-vdW-DF2, 0.49 (43%) in r²SCAN+rVV10, 0.33 (29%) in optB88-vdW and 0.29 (25%) in RPBE. In rev-vdW-DF2, all of them were too strong. RPBE's error is mostly that of NH₃ and two alkanes, which it binds too weakly or not at all. In rev-vdW-DF2, 7 differences between them of over 0.2 eV (0.61 on average) were 25% off, and 100% had the right sign. So rev-vdW-DF2 missed our pass mark (0.2 eV and 25%, with differences under 50% off and 85% right in sign). Trends between faces are barely tested. No measured case had a halogen, a precursor or a large ligand, or was on Mo or a compound.", "In all 26 whole reactions that were checked against tabulated enthalpies (of metal halides, carbonyls and RuO₄), all four methods put the way from the gaseous precursor to the film too far uphill, by a mean 1.6 to 1.9 eV a molecule (47% to 57% of the mean size). Their spread doesn't show this error, and how it's shared among the steps is unknown.", "That check is of clean faces. Among spectators only two values were checked, water's binding among O on Ru and CO's barrier to burning among O on Rh (with 0.44 of a layer, against the measured 0.5), and the mean absolute error was 0.18 eV (20% of the mean size) in rev-vdW-DF2, 0.33 (37%) in r²SCAN+rVV10, 0.18 (21%) in optB88-vdW and 0.27 (30%) in RPBE. These are too few for a pass.", "A lower arrangement may exist. A fragment that is no step's reactant has seldom had such a start.", "Of 161 random states and tops on covered faces, a search twice as long from another seed found one lower by over 0.1 eV for 29 (18%), by 1.12 eV at most, and only a higher one for 25. It found one for 1 of the 2 that had none.", "In 14 random cases with no spin in the narrower cells, VASP's r²SCAN+rVV10 gave the saddles' heights over their two ends within 0.008 eV of this program's on average (1.0% of their mean size), and 0.04 eV at worst."], "search": "The learned potential PET-MAD relaxed 112 starts, and then 176 changes to the lowest. The starts brought the free molecule down onto the layer or into a hole in it, or took its poses from the clean face, so a lower form may lie behind a barrier. Some were set aside, as two spectators came within bonding distance (30 starts); one of the slab's atoms left its site (25 starts); a spectator broke up (1 start); a spectator rose out of contact with the slab (1 start). Another learned potential relaxed the lowest again. DFT relaxed 5 of the proposed structures.", "reaction": "TiBr4(g) → TiBr4*", "its_energy_eV": {"covered": {"rev-vdW-DF2": -0.52, "r²SCAN+rVV10": -0.6, "optB88-vdW": -0.68, "RPBE": 0.11, "range": "0.79 eV, 165% of their mean size (0.16 eV without RPBE)", "signs": "differ, but only by RPBE's"}, "clean": {"rev-vdW-DF2": -0.99, "r²SCAN+rVV10": -0.97, "optB88-vdW": -0.98, "RPBE": 0.54}}, "rise_from_the_clean_face_eV": {"rev-vdW-DF2": 0.47, "r²SCAN+rVV10": 0.37, "optB88-vdW": 0.3, "RPBE": -0.42, "range": "0.89 eV, 228% of their mean size (0.17 eV without RPBE)", "signs": "differ, but only by RPBE's"}, "in_rev-vdW-DF2": {"bonded": "it lies clear of the slab", "bonded_on_the_clean_face": "Ti to 2 Si and 1 Ti; Br to 1 Ti (×2)", "bonds_to_the_slab_Å": "none, and the nearest contact is 4.75 Å", "own_bonds_Å": {"Ti1–Br2": 2.36, "Ti1–Br3": 2.34, "Ti1–Br4": 2.36, "Ti1–Br5": 2.37}, "bader_charge_e": -0.28, "bader_charges_e": {"Ti1": 1.71, "Br2": -0.5, "Br3": -0.47, "Br4": -0.5, "Br5": -0.52}, "work_function_eV": {"the_layer_alone": 3.79, "with_it": 4.69}, "moment_of_the_cell_μB": 0.32, "wavenumbers_cm-1": "10 14 19 23 23 29 63 64 80 81 83 201 350 355 374", "to_the_nearest_spectators_Å": ["Br5–H(l) 3.06", "Br4–H(l) 3.11", "Br5–H(l) 3.12"], "structure_Å": "Ti1 0.00 0.00 4.97; Br2 2.12 -0.86 4.38; Br3 -0.28 -0.04 7.30; Br4 -0.19 2.21 4.16; Br5 -1.66 -1.33 3.93; H(l) 0.28 -1.01 1.59; H(l) -0.53 1.77 1.10; H(l) -2.58 0.49 1.58"}, "notes": ["TiBr4* is bound differently on the clean face (Ti to 2 Si and 1 Ti; Br to 1 Ti (×2)), so the two faces' values are of unlike states."], "doubts": ["Some of these results are doubtful; see the notes after them."], "notes_on_the_results": {"doubts": ["TiBr4*, with the layer, moves an atom of the slab by about 1.54 Å, so it doesn't simply lie on the face as that was cut.", "In rev-vdW-DF2 1 of 5 starts of TiBr4* on the clean face didn't stay as they were. The lowest of those became TiBr3* + Br*, 0.01 eV below the given state, which may be short-lived."]}, "run_times": ["a search for a fragment's layers with the learned potential PET-MAD (168 atoms): 6,295 s on 16 vCPUs (AMD EPYC).", "anneals by molecular dynamics, and relaxations with a learned potential, and not DFT (120 atoms): 109 s on one shared H100.", "relaxations with a learned potential, and not DFT, 2 runs (120 to 125 atoms): 1 to 3 s each on one shared H100.", "rev-vdW-DF2 relaxation of a slab in our DFT code, 9 runs (120 to 125 atoms): 94 to 1,642 s each on 16 vCPUs (AMD EPYC, Intel Xeon).", "rev-vdW-DF2 single point on a slab in our DFT code, with a search for lower electronic states, 5 runs (120 atoms): 26 to 712 s each on 16 vCPUs (AMD EPYC, Intel Xeon).", "a search for a fragment's poses with the learned potential PET-MAD (77 atoms): 675 s on 16 vCPUs (AMD EPYC).", "a search for a fragment's poses among spectators with the learned potential PET-MAD (125 atoms): 2,439 s on 16 vCPUs (Intel Xeon).", "r²SCAN+rVV10 single point on a slab in our DFT code, with a search for lower electronic states, 2 runs (120 atoms): 132 to 161 s each on 16 vCPUs (AMD EPYC).", "optB88-vdW single point on a slab in our DFT code, with a search for lower electronic states, 2 runs (120 atoms): 38 to 55 s each on 16 vCPUs (AMD EPYC).", "RPBE single point on a slab in our DFT code, with a search for lower electronic states, 2 runs (120 atoms): 47 to 50 s each on 16 vCPUs (AMD EPYC, Intel Xeon).", "rev-vdW-DF2 single point on a slab in our DFT code, with a search for lower electronic states, 2 runs (125 atoms): 249 to 337 s each on 32 vCPUs (Intel Xeon).", "rev-vdW-DF2 force constants of an adsorbate by finite differences in our DFT code (125 atoms): 578 s on 16 vCPUs (AMD EPYC).", "r²SCAN+rVV10 single point on a slab in our DFT code, with a search for lower electronic states, 2 runs (125 atoms): 213 to 591 s each on 32 vCPUs (AMD EPYC, Intel Xeon).", "optB88-vdW single point on a slab in our DFT code, with a search for lower electronic states, 2 runs (125 atoms): 146 to 224 s each on 32 vCPUs (AMD EPYC).", "RPBE single point on a slab in our DFT code, with a search for lower electronic states, 2 runs (125 atoms): 115 to 171 s each on 32 vCPUs (AMD EPYC).", "rev-vdW-DF2 relaxation with a molecule's height held in our DFT code, with the learned potential PET-MAD choosing the steps (125 atoms): 312 s on 16 vCPUs (AMD EPYC)."]}